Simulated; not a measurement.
{"material": "amorphous Al₀.₈Zn₀.₂O₁.₄ on monolayer WS₂", "family": "amorphous insulators on monolayer channels", "design": {"channel": "WS2", "host": "Al", "guest": "Zn", "share": 0.2, "nitrogen": 0}, "what": "one periodic stack of amorphous Al₀.₈Zn₀.₂O₁.₄ and monolayer WS₂, with two interfaces", "formula": "Al48W12Zn12H8O88S24", "method": "A stack is periodic, with one perfect trigonal prismatic sheet of 12 formula units between the two faces of a film of the insulator. The film was melted and quenched alone by the learned potential PET-MAD, with every mass set to 25 u, and four hydrogens on each face, which extra anions balance (two H₂O in an oxide). Restraints kept it within 21 Å, the anions apart, and each hydrogen on an anion near its face. That potential, with D3's dispersion, laid the sheet on the film and set the stack's height. Then r²SCAN+rVV10 relaxed its atoms for up to about eight steps at Γ, and r²SCAN at one other k-point lined up the sheet and the film's middle by the potentials at their atoms. The insulator's edges are medians over 6 cells of the glass alone, which PET-MAD quenched and r²SCAN relaxed. They are from PBE0 with 1/ε∞ of exact exchange, in one snapshot of PET-MAD's zero-point and 300 K vibrations. The sheet is cut from the 2H crystal, as r²SCAN+rVV10 relaxes that. Its edges are the free sheet's in HSE06, each moved as spin–orbit coupling moves r²SCAN's. The code is our DFT code, but for the crystal, the spin–orbit shifts and the glass's ε∞, which are VASP's.", "check_against_measurements": {"summary": "This method failed its check, against 20 barriers for holes by photoemission on MoS₂ and WS₂ of one or more layers. A change of insulator was 1.31 eV off (root mean square), where 0.5 was allowed and predicting no change gives 1.28. The values were 1.0 eV off, and the worst, one each of TiO₂ and ZnO, 2.5 eV. Three changes of channel on silica were 0.95 eV off, against 0.57. Six conduction edges by internal photoemission were from 0.4 eV too low to 1.4 eV too high. These figures are from before hydrogen was tethered to the anions in the melt. The channel's gap, which the barrier for electrons subtracts, is unchecked, as are the density, the permittivity and the bonds.", "properties": {}}, "caveats": ["The barriers rest on the dipoles of the film's faces, which the potential and the assumed amount of hydrogen set, and the standard errors leave that out. The potential feels no long-range field, and nothing keeps a film unpolarised. So a stack's barriers are for the film's middle, between faces whose own can differ by 2 eV. An insulator that is grown on a sheet may meet it quite differently, and its screening of the sheet's gap isn't included.", "A stack has a gap if r²SCAN gives it over 0.3 eV at its one k-point. The others are averaged in, and the mean is unsound if they are the majority.", "By our own rule, a cell is partly crystallised if its cations' strongest Bragg peak is over half a perfect crystal's. Glassy ones have 0.15 to 0.4 of it, and some lie between.", "The hybrid's gaps of these glasses can miss those of real films by about 2 eV either way. Silica's is 9.9 eV against a measured 8.9 (Afanas'ev and Stesmans, 2000).", "The quick quench leaves defects in some films, such as molecules of water, or silicon with under four anions."], "against_photoemission": "This very pair wasn't compared. In the check's Al₂O₃ on monolayer WS₂, the barrier for holes is 0.32 eV above one group's measured value. This design may miss by another amount.", "this_stack": {"electron_barrier_ev": 1.025, "hole_barrier_ev": 3.337, "r2scan_gap_at_one_k_point_ev": 2.384}, "mean_of_all_stacks": {"electron_barrier_ev": 1.305, "hole_barrier_ev": 3.057, "percent_with_a_gap": 100.0}, "partly_crystallised": false, "strongest_bragg_peak_of_the_cations": 0.169, "closest_pair_across_without_hydrogen": {"atoms": "S–O", "angstrom": 2.9}, "hydrogens_on_no_anion": 0, "quench_ps": 13.8, "structure_from_learned_potential": {"lattice_angstrom": [[10.97, 0.0, 0.0], [-5.485, 9.5, 0.0], [0.0, 0.0, 26.17]], "sites_fractional": [["W", 0.1702, 0.6624, 0.0594], ["S", 0.8371, 0.3281, 0.0004], ["S", 0.837, 0.3291, 0.12], ["W", 0.3373, 0.9961, 0.0596], ["S", 0.0039, 0.6622, 0.9999], ["S", 0.0045, 0.662, 0.1197], ["W", 0.1708, 0.1621, 0.0602], ["S", 0.8386, 0.8284, 0.0016], ["S", 0.8366, 0.8278, 0.1201], ["W", 0.3384, 0.4956, 0.0601], ["S", 0.0031, 0.1613, 0.0006], ["S", 0.0041, 0.1624, 0.1202], ["W", 0.5039, 0.8285, 0.0599], ["S", 0.171, 0.4951, 0.001], ["S", 0.1694, 0.4947, 0.1186], ["W", 0.5039, 0.3293, 0.0597], ["S", 0.1705, 0.9955, 0.0002], ["S", 0.1718, 0.9959, 0.1199], ["W", 0.6709, 0.6616, 0.06], ["S", 0.3368, 0.3292, 0.0002], ["S", 0.3378, 0.3295, 0.1198], ["W", 0.8374, 0.9949, 0.0607], ["S", 0.5047, 0.6626, 0.0002], ["S", 0.505, 0.6627, 0.1194], ["W", 0.6706, 0.1626, 0.0604], ["S", 0.3379, 0.8289, 0.9998], ["S", 0.3366, 0.8291, 0.1185], ["W", 0.837, 0.4953, 0.0599], ["S", 0.5048, 0.1623, 0.0001], ["S", 0.5033, 0.1631, 0.1193], ["W", 0.0046, 0.8288, 0.0604], ["S", 0.6707, 0.4956, 0.9999], ["S", 0.6702, 0.4954, 0.1197], ["W", 0.0027, 0.3277, 0.06], ["S", 0.671, 0.996, 0.0012], ["S", 0.6695, 0.995, 0.1201], ["O", 0.0054, 0.7983, 0.4869], ["Zn", 0.2965, 0.8863, 0.6084], ["O", 0.2137, 0.2772, 0.3656], ["Al", 0.6187, 0.0512, 0.4188], ["O", 0.032, 0.0127, 0.3435], ["O", 0.8967, 0.9899, 0.642], ["O", 0.4191, 0.2614, 0.5138], ["O", 0.0919, 0.2326, 0.6311], ["O", 0.7301, 0.0075, 0.4523], ["O", 0.2011, 0.2013, 0.8173], ["Al", 0.8153, 0.4355, 0.6571], ["Al", 0.0391, 0.9686, 0.4834], ["O", 0.7057, 0.2005, 0.3796], ["Zn", 0.1221, 0.584, 0.8669], ["Al", 0.2472, 0.3875, 0.6096], ["O", 0.1962, 0.4521, 0.291], ["Zn", 0.2549, 0.496, 0.5015], ["Zn", 0.5237, 0.1709, 0.5249], ["Al", 0.5755, 0.5245, 0.6141], ["O", 0.8982, 0.5584, 0.5026], ["O", 0.7453, 0.7646, 0.4954], ["Al", 0.9937, 0.7399, 0.8481], ["O", 0.1312, 0.4389, 0.8953], ["O", 0.7493, 0.242, 0.6421], ["Zn", 0.6969, 0.3082, 0.271], ["O", 0.6121, 0.9326, 0.6641], ["Al", 0.7392, 0.856, 0.4401], ["O", 0.4912, 0.7677, 0.5149], ["Al", 0.6051, 0.7178, 0.5412], ["O", 0.2556, 0.8086, 0.4779], ["Al", 0.8686, 0.7512, 0.7378], ["O", 0.6922, 0.0325, 0.8153], ["O", 0.9454, 0.812, 0.7971], ["Al", 0.5929, 0.1124, 0.7973], ["O", 0.022, 0.7792, 0.7012], ["O", 0.1409, 0.73, 0.5739], ["Al", 0.8658, 0.1452, 0.7877], ["Al", 0.4216, 0.8774, 0.5086], ["O", 0.1756, 0.8892, 0.3866], ["O", 0.9129, 0.0321, 0.8178], ["Al", 0.1034, 0.6765, 0.6912], ["O", 0.0041, 0.787, 0.314], ["Zn", 0.6, 0.0533, 0.3189], ["Zn", 0.6586, 0.5702, 0.3869], ["O", 0.9526, 0.5598, 0.8281], ["O", 0.727, 0.2883, 0.7937], ["O", 0.7509, 0.8889, 0.9062], ["Al", 0.291, 0.6367, 0.7629], ["Al", 0.4491, 0.8691, 0.7108], ["Al", 0.3473, 0.4393, 0.3884], ["O", 0.6445, 0.722, 0.6081], ["O", 0.5739, 0.4128, 0.8301], ["O", 0.4715, 0.7231, 0.2941], ["Al", 0.0978, 0.5503, 0.5891], ["Al", 0.3456, 0.2732, 0.6946], ["O", 0.2108, 0.7176, 0.3052], ["O", 0.4301, 0.6948, 0.717], ["O", 0.9894, 0.4787, 0.3539], ["O", 0.4892, 0.4613, 0.3501], ["O", 0.5362, 0.5334, 0.5472], ["O", 0.1941, 0.2875, 0.7212], ["Al", 0.7224, 0.8575, 0.6542], ["O", 0.922, 0.3229, 0.4502], ["Al", 0.1782, 0.3344, 0.7867], ["O", 0.7414, 0.782, 0.7092], ["Al", 0.4909, 0.7416, 0.3603], ["Al", 0.0212, 0.1383, 0.6918], ["O", 0.6552, 0.5022, 0.4566], ["O", 0.7174, 0.4774, 0.298], ["O", 0.8859, 0.8809, 0.2387], ["O", 0.2349, 0.34, 0.544], ["Al", 0.8274, 0.6502, 0.4713], ["O", 0.5398, 0.9146, 0.3742], ["O", 0.9281, 0.9374, 0.4261], ["O", 0.1134, 0.5802, 0.7438], ["O", 0.0847, 0.1587, 0.261], ["O", 0.1773, 0.7789, 0.858], ["O", 0.5586, 0.0566, 0.731], ["O", 0.4034, 0.4041, 0.6417], ["Al", 0.9922, 0.8506, 0.3773], ["O", 0.079, 0.0528, 0.5439], ["Al", 0.9863, 0.0923, 0.5892], ["O", 0.4567, 0.4816, 0.2444], ["O", 0.3615, 0.8211, 0.7772], ["Al", 0.7977, 0.2247, 0.579], ["Al", 0.0891, 0.6995, 0.5088], ["O", 0.8162, 0.6661, 0.8813], ["Al", 0.6571, 0.3997, 0.7662], ["O", 0.371, 0.4445, 0.4548], ["Zn", 0.3954, 0.2396, 0.8145], ["O", 0.3934, 0.9922, 0.3158], ["Al", 0.5333, 0.4249, 0.2877], ["Al", 0.0304, 0.9625, 0.2776], ["Al", 0.0656, 0.0098, 0.806], ["O", 0.4404, 0.9878, 0.5602], ["O", 0.0014, 0.322, 0.7913], ["O", 0.9676, 0.2158, 0.357], ["O", 0.2098, 0.9738, 0.777], ["O", 0.4743, 0.0252, 0.4572], ["Al", 0.2322, 0.2029, 0.5075], ["O", 0.6991, 0.4815, 0.6315], ["Al", 0.172, 0.5639, 0.336], ["O", 0.2653, 0.0977, 0.6722], ["O", 0.445, 0.9947, 0.2174], ["Al", 0.9353, 0.4462, 0.7766], ["O", 0.1155, 0.5449, 0.5078], ["O", 0.0795, 0.1745, 0.4611], ["Al", 0.5027, 0.4336, 0.4918], ["O", 0.863, 0.6772, 0.4], ["O", 0.0613, 0.931, 0.8718], ["Al", 0.6799, 0.5954, 0.8324], ["O", 0.8608, 0.1381, 0.7189], ["O", 0.2214, 0.0587, 0.4654], ["O", 0.7218, 0.2546, 0.5248], ["Zn", 0.3834, 0.8215, 0.2576], ["Al", 0.1115, 0.2749, 0.3115], ["O", 0.282, 0.8238, 0.6779], ["Zn", 0.8992, 0.1562, 0.4859], ["O", 0.4419, 0.0781, 0.8305], ["O", 0.9504, 0.3847, 0.5699], ["O", 0.198, 0.9813, 0.2646], ["Al", 0.2854, 0.9545, 0.4405], ["Al", 0.3817, 0.0793, 0.2604], ["Al", 0.2965, 0.9096, 0.8151], ["Al", 0.0506, 0.1324, 0.394], ["O", 0.8222, 0.4452, 0.724], ["Al", 0.3694, 0.5665, 0.258], ["O", 0.317, 0.5874, 0.378], ["Al", 0.1543, 0.9644, 0.7132], ["Al", 0.8897, 0.3094, 0.3845], ["O", 0.4867, 0.2563, 0.2663], ["O", 0.244, 0.5416, 0.6072], ["O", 0.4839, 0.3098, 0.7378], ["O", 0.6983, 0.1465, 0.2602], ["Zn", 0.8977, 0.5878, 0.3294], ["O", 0.7258, 0.5888, 0.7659], ["Al", 0.9082, 0.4078, 0.5051], ["O", 0.6262, 0.7349, 0.395], ["O", 0.2953, 0.5099, 0.7994], ["O", 0.3259, 0.6555, 0.2121], ["O", 0.0278, 0.0125, 0.7325], ["Zn", 0.5748, 0.6822, 0.7517], ["Al", 0.2038, 0.8703, 0.3194], ["O", 0.0003, 0.5462, 0.6462], ["Al", 0.7408, 0.909, 0.8414], ["Al", 0.7022, 0.107, 0.6885], ["O", 0.8514, 0.1057, 0.5578], ["O", 0.6367, 0.7313, 0.8223], ["H", 0.8431, 0.932, 0.2256], ["H", 0.2456, 0.6131, 0.1897], ["H", 0.0916, 0.1846, 0.2254], ["H", 0.5499, 0.0501, 0.2218], ["H", 0.8295, 0.967, 0.9224], ["H", 0.2256, 0.4553, 0.8919], ["H", 0.8111, 0.7418, 0.8993], ["H", 0.1239, 0.9743, 0.9002]]}, "structure_after_r2scan": {"lattice_angstrom": [[10.97, 0.0, 0.0], [-5.485, 9.5, 0.0], [0.0, 0.0, 26.17]], "sites_fractional": [["W", 0.1913, 0.6507, 0.0592], ["S", 0.8572, 0.3172, 0.9992], ["S", 0.8577, 0.3176, 0.1196], ["W", 0.3585, 0.9851, 0.0589], ["S", 0.0245, 0.6507, 0.9993], ["S", 0.0248, 0.6501, 0.1196], ["W", 0.1912, 0.1509, 0.0595], ["S", 0.8588, 0.8167, 0.0006], ["S", 0.8579, 0.8166, 0.12], ["W", 0.3586, 0.4841, 0.0599], ["S", 0.0234, 0.1494, 0.9994], ["S", 0.0245, 0.1506, 0.1197], ["W", 0.5244, 0.8172, 0.0595], ["S", 0.1919, 0.4836, 0.0003], ["S", 0.1889, 0.4812, 0.1185], ["W", 0.5245, 0.3178, 0.0593], ["S", 0.1907, 0.984, 0.9995], ["S", 0.1924, 0.9849, 0.1195], ["W", 0.6912, 0.6506, 0.0599], ["S", 0.3577, 0.3178, 0.9994], ["S", 0.3579, 0.3169, 0.1197], ["W", 0.8573, 0.9832, 0.0601], ["S", 0.5249, 0.6506, 0.9996], ["S", 0.5248, 0.6512, 0.1198], ["W", 0.6909, 0.1513, 0.0598], ["S", 0.3581, 0.8173, 0.999], ["S", 0.3578, 0.819, 0.1182], ["W", 0.8577, 0.4839, 0.0594], ["S", 0.5254, 0.1518, 0.9991], ["S", 0.5243, 0.1519, 0.1191], ["W", 0.0249, 0.8172, 0.06], ["S", 0.6912, 0.4844, 0.9995], ["S", 0.691, 0.4835, 0.1197], ["W", 0.0231, 0.3162, 0.0592], ["S", 0.6909, 0.985, 0.0004], ["S", 0.6903, 0.9838, 0.12], ["O", 0.9959, 0.8025, 0.4887], ["Zn", 0.292, 0.8926, 0.609], ["O", 0.2071, 0.2833, 0.3663], ["Al", 0.6111, 0.0534, 0.4191], ["O", 0.0298, 0.0171, 0.3448], ["O", 0.8933, 0.9916, 0.6418], ["O", 0.4122, 0.2613, 0.5137], ["O", 0.0872, 0.2361, 0.6309], ["O", 0.7188, 0.0065, 0.4536], ["O", 0.2005, 0.2031, 0.8165], ["Al", 0.8135, 0.439, 0.6572], ["Al", 0.0333, 0.974, 0.4833], ["O", 0.699, 0.2035, 0.3805], ["Zn", 0.1185, 0.5883, 0.8661], ["Al", 0.2435, 0.3894, 0.6095], ["O", 0.1889, 0.4564, 0.2915], ["Zn", 0.271, 0.5232, 0.5095], ["Zn", 0.5178, 0.1714, 0.5245], ["Al", 0.5718, 0.5267, 0.6144], ["O", 0.8925, 0.5615, 0.5031], ["O", 0.733, 0.7648, 0.495], ["Al", 0.9907, 0.7439, 0.8474], ["O", 0.1353, 0.4451, 0.8914], ["O", 0.7454, 0.2455, 0.6425], ["Zn", 0.6886, 0.3097, 0.2717], ["O", 0.6108, 0.9371, 0.6636], ["Al", 0.7321, 0.8582, 0.4396], ["O", 0.4656, 0.7502, 0.5157], ["Al", 0.5952, 0.7162, 0.5414], ["O", 0.2461, 0.8126, 0.4785], ["Al", 0.8644, 0.7514, 0.7373], ["O", 0.6902, 0.0338, 0.8165], ["O", 0.9412, 0.815, 0.7963], ["Al", 0.5904, 0.1127, 0.7979], ["O", 0.0182, 0.7804, 0.7007], ["O", 0.1352, 0.7352, 0.5753], ["Al", 0.8632, 0.1508, 0.7883], ["Al", 0.411, 0.8754, 0.5087], ["O", 0.1633, 0.884, 0.388], ["O", 0.9123, 0.037, 0.8166], ["Al", 0.1014, 0.6795, 0.691], ["O", 0.9951, 0.7898, 0.3146], ["Zn", 0.5854, 0.0581, 0.3197], ["Zn", 0.6508, 0.5722, 0.3876], ["O", 0.9507, 0.5636, 0.827], ["O", 0.7259, 0.2879, 0.7931], ["O", 0.763, 0.8885, 0.9051], ["Al", 0.291, 0.6391, 0.7621], ["Al", 0.4475, 0.8724, 0.7104], ["Al", 0.3417, 0.4446, 0.3894], ["O", 0.638, 0.7237, 0.6079], ["O", 0.5724, 0.4127, 0.8299], ["O", 0.4629, 0.7257, 0.2933], ["Al", 0.0941, 0.5537, 0.5883], ["Al", 0.3437, 0.2739, 0.6943], ["O", 0.206, 0.724, 0.3051], ["O", 0.4292, 0.6989, 0.7156], ["O", 0.9838, 0.4832, 0.3543], ["O", 0.4826, 0.4648, 0.3501], ["O", 0.5315, 0.5331, 0.5476], ["O", 0.1925, 0.2885, 0.7205], ["Al", 0.7188, 0.8596, 0.6541], ["O", 0.9169, 0.3267, 0.4505], ["Al", 0.179, 0.3372, 0.7862], ["O", 0.7371, 0.7819, 0.7087], ["Al", 0.485, 0.7461, 0.3593], ["Al", 0.0184, 0.1415, 0.6918], ["O", 0.6497, 0.5027, 0.4567], ["O", 0.7118, 0.4797, 0.2977], ["O", 0.8678, 0.8832, 0.2444], ["O", 0.2319, 0.346, 0.5437], ["Al", 0.8202, 0.6521, 0.472], ["O", 0.531, 0.9178, 0.374], ["O", 0.9196, 0.939, 0.4263], ["O", 0.1132, 0.5834, 0.7433], ["O", 0.0777, 0.1623, 0.262], ["O", 0.1738, 0.7828, 0.8577], ["O", 0.5568, 0.058, 0.7314], ["O", 0.3995, 0.4055, 0.6415], ["Al", 0.9836, 0.852, 0.378], ["O", 0.0764, 0.0581, 0.5441], ["Al", 0.9818, 0.0951, 0.5893], ["O", 0.4505, 0.4843, 0.2444], ["O", 0.3602, 0.8226, 0.7772], ["Al", 0.7921, 0.2268, 0.5791], ["Al", 0.0811, 0.7046, 0.5101], ["O", 0.8146, 0.6687, 0.8807], ["Al", 0.6556, 0.4004, 0.766], ["O", 0.3674, 0.4485, 0.4554], ["Zn", 0.3939, 0.2412, 0.8144], ["O", 0.3824, 0.0063, 0.3204], ["Al", 0.5275, 0.4284, 0.2878], ["Al", 0.0211, 0.9655, 0.2787], ["Al", 0.0634, 0.0123, 0.8049], ["O", 0.4365, 0.9877, 0.5602], ["O", 0.0023, 0.3265, 0.7908], ["O", 0.96, 0.2183, 0.3575], ["O", 0.2066, 0.9739, 0.7761], ["O", 0.4661, 0.0253, 0.4576], ["Al", 0.2267, 0.2091, 0.5067], ["O", 0.6977, 0.4863, 0.6317], ["Al", 0.1664, 0.5698, 0.3363], ["O", 0.2641, 0.0984, 0.671], ["O", 0.4336, 0.9945, 0.2207], ["Al", 0.9361, 0.4499, 0.776], ["O", 0.1116, 0.5512, 0.51], ["O", 0.0701, 0.1754, 0.4616], ["Al", 0.4969, 0.4338, 0.4917], ["O", 0.8551, 0.6793, 0.4009], ["O", 0.0591, 0.9356, 0.8709], ["Al", 0.6773, 0.5958, 0.8322], ["O", 0.8588, 0.1418, 0.7191], ["O", 0.2142, 0.0632, 0.4636], ["O", 0.7164, 0.2566, 0.525], ["Zn", 0.3713, 0.818, 0.2554], ["Al", 0.1047, 0.2796, 0.3122], ["O", 0.2797, 0.827, 0.6779], ["Zn", 0.891, 0.1585, 0.486], ["O", 0.4388, 0.0795, 0.8303], ["O", 0.9452, 0.3865, 0.5703], ["O", 0.1873, 0.9817, 0.2645], ["Al", 0.2778, 0.9573, 0.4401], ["Al", 0.3708, 0.0833, 0.2625], ["Al", 0.2941, 0.9113, 0.8144], ["Al", 0.0457, 0.137, 0.3944], ["O", 0.8216, 0.4483, 0.724], ["Al", 0.3617, 0.5671, 0.2582], ["O", 0.3121, 0.5929, 0.3778], ["Al", 0.1515, 0.9659, 0.7124], ["Al", 0.8833, 0.3132, 0.3848], ["O", 0.4807, 0.2602, 0.2657], ["O", 0.2429, 0.5456, 0.6046], ["O", 0.4827, 0.3109, 0.7371], ["O", 0.6886, 0.1475, 0.2613], ["Zn", 0.8909, 0.5912, 0.3296], ["O", 0.7229, 0.5892, 0.7657], ["Al", 0.908, 0.4136, 0.5055], ["O", 0.6203, 0.7393, 0.3938], ["O", 0.3022, 0.5125, 0.7963], ["O", 0.3131, 0.6508, 0.2115], ["O", 0.0265, 0.0153, 0.7315], ["Zn", 0.5704, 0.6832, 0.7518], ["Al", 0.1953, 0.8745, 0.3205], ["O", 0.9989, 0.5479, 0.6463], ["Al", 0.7422, 0.9114, 0.8409], ["Al", 0.7005, 0.1108, 0.6888], ["O", 0.8459, 0.1075, 0.5579], ["O", 0.6351, 0.7328, 0.822], ["H", 0.8248, 0.9338, 0.2309], ["H", 0.2257, 0.6049, 0.1931], ["H", 0.0802, 0.1869, 0.2265], ["H", 0.5389, 0.0503, 0.2247], ["H", 0.8494, 0.9642, 0.9187], ["H", 0.2334, 0.4722, 0.893], ["H", 0.808, 0.7455, 0.8978], ["H", 0.1309, 0.9802, 0.8964]]}, "definitions": "The barrier for holes is the channel's valence edge less the insulator's, and that for electrons is the insulator's conduction edge less the channel's. By our own rule, the glass's valence edge passes over one filled level for every 20 anions, which in oxides usually puts it 0.2 to 0.7 eV under the highest, and with nitrogen can put it further. Its conduction edge passes over up to as many empty levels that are spread over fewer than ten atoms.", "run_times": ["r²SCAN and HSE06 on the channel in our DFT code, 2 runs (3 to 12 atoms): 22 to 28 s each on 16 vCPUs (AMD EPYC, Intel Xeon).", "melt, quench and vibrations of the glass with PET-MAD, 6 runs (132 atoms): 2,350 to 3,470 s each on 4 vCPUs (AMD EPYC).", "r²SCAN relaxation of the glass in our DFT code, 6 runs (132 atoms): 108 to 522 s each on 16 vCPUs (AMD EPYC, Intel Xeon).", "levels of the glass in our DFT code, once with HSE06 and twice with dielectric-dependent PBE0, 6 runs (132 atoms): 245 to 534 s each on 16 vCPUs (AMD EPYC, Intel Xeon).", "melt and quench of the film with PET-MAD, 16 runs (156 atoms): 2,107 to 2,993 s each on 4 vCPUs (AMD EPYC).", "relaxation of the sheet on the film with PET-MAD and D3, 16 runs (192 atoms): 374 to 849 s each on 4 vCPUs (AMD EPYC).", "r²SCAN+rVV10 relaxation of the stack in our DFT code, 16 runs (192 atoms): 47 to 209 s each on 16 vCPUs (AMD EPYC, Intel Xeon)."]}